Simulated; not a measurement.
{"formula": "La2Pt6SiB", "space_group": "I4mm", "property": "Bader charges", "method": {"name": "r²SCAN, with Bader's analysis of the density", "program": "our DFT code", "known_error": "In our tests on over 100 crystals, our DFT code's and VASP's mean charges of an element differed by 0.01 e in the median, and by about 0.3 e at most, in perchlorates, where our DFT code's match a calculation with all the electrons."}, "notes": ["Sites are numbered by element in the order of the structure's list, and are given only where an element's atoms differ by 0.05 e or more.", "A Bader charge is not an oxidation state: in a salt it's usually smaller, and in an alloy it also counts how the atoms share the space.", "Our own script averages the atoms' charges, and gives any maximum of the density on a bond between two like atoms of a non-metal or metalloid to those atoms.", "Electrons between the atoms, as in an electride, count as an atom's unless the density has a maximum there.", "The values leave out spin–orbit coupling."], "values": {"mean_charges_e": {"La": 1.72, "Pt": -0.9, "Si": 1.68, "B": 0.29}, "charges_of_unlike_sites_e": {"Pt1": -0.92, "Pt2": -1.3, "Pt3": -0.8}, "mean_basin_volumes_Å3": {"La": 18.9, "Pt": 20.9, "Si": 7.9, "B": 7.5}}, "structure": {"cell": {"a": 5.798, "c": 10.621}, "sites": [["La", "4b", 0, 0.5, 0], ["Pt", "2a", 0, 0, 0.0571], ["Pt", "2a", 0, 0, 0.5672], ["Pt", "8c", 0.2407, 0.2407, 0.7531], ["Si", "2a", 0, 0, 0.3508], ["B", "2a", 0, 0, 0.8573]], "relaxed_in": "r²SCAN", "starting_structure": "a calculated one from the Alexandria database"}, "ground_state": {"method": "r²SCAN", "program": "our DFT code", "energy_above_hull_meV_per_atom": 20, "magnetic_order": "none"}, "run_times": {"this_property": ["Our DFT code, r²SCAN single point with Bader charges (10 atoms, 600 k-points): 35 s on 4 vCPUs (AMD EPYC)."]}}